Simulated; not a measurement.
{"formula": "LuVO4", "space_group": "I4_1/amd", "property": "the optical frequencies, with the atoms that move in each", "method": {"name": "lattice dynamics at Γ, starting from the crystal as relaxed in rev-vdW-DF2", "program": "VASP 6.6.1", "run_in": "rev-vdW-DF2", "as_run": ["VASP calculated the vibrations at Γ from displacements in rev-vdW-DF2, for the relaxed crystal."], "in_general": "The harmonic frequencies at the zone centre of the primitive cell are calculated in the ground state's own method and magnetic order, for a metal or an insulator. They leave out the longitudinal shift, anharmonicity and the rest of the zone, so they can't show that a crystal is stable. Against 15 or more crystals' measurements, r²SCAN's and HSE06's highest frequency was typically 2 or 3% off, more if soft. Our DFT code gives the force constants, or VASP the forces on displaced atoms, from which our own scripts take them. The scripts impose the crystal's symmetry and the acoustic sum rule, and find the modes."}, "notes": ["VASP calculated the vibrations at Γ from displacements in rev-vdW-DF2, for the relaxed crystal."], "values": {"lowest_optical_vibration_at_Γ_in_cm⁻¹": 89, "highest_vibration_at_Γ_without_the_longitudinal_shift_in_cm⁻¹": 891}, "structure": {"origin_choice": 2, "cell": {"a": 7.048, "c": 6.233}, "sites": [["Lu", "4a", 0, 0.75, 0.125], ["V", "4b", 0, 0.25, 0.375], ["O", "16h", 0, 0.0627, 0.1994]], "relaxed_in": "rev-vdW-DF2", "starting_structure": "a measured one from the Crystallography Open Database"}, "notes_on_the_results": {"notes": ["Optical vibrations at Γ in cm⁻¹, each with the element that has the largest share of its kinetic energy: 89 (100% O), 104 (×2, 85% Lu), 111 (97% Lu), 154 (×2, 86% O), 177 (×2, 37% O), 179 (100% O), 184 (50% O), 235 (×2, 93% O), 247 (×2, 49% O), 258 (100% O), 261 (51% O), 305 (×2, 80% O), 344 (100% O), 368 (100% O), 382 (×2, 87% O), 436 (64% O), 440 (100% O), 477 (79% O), 783 (×2, 69% O), 812 (64% O), 824 (70% O), 838 (×2, 72% O), 877 (100% O), 891 (100% O). In a polar crystal these are the transverse frequencies.", "Each element's frequency in cm⁻¹, if one of its atoms moved in every primitive cell, all in step, with the other atoms held, as a root mean square over sites and directions: Lu 129, V 502 and O 493. The root mean square of all the frequencies at Γ, with the three acoustic ones as zero, is 455 cm⁻¹."]}, "run_times": {"this_calculation": ["VASP, rev-vdW-DF2 forces in one displaced cell for Γ phonons, 8 runs (12 atoms, 5×5×5 k-mesh): 2.2 to 5.7 min each on 16 vCPUs (AMD EPYC), summing to 27 min."]}}